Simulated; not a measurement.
{"formula": "CeEuP2", "space_group": "R-3m", "property": "plasma frequency and Fermi velocity", "method": {"name": "r²SCAN+rVV10", "program": "The DFT code and BoltzTraP2 26.3.1", "known_error": "In our tests on 28 metals, its plasma frequencies missed the measured ones by 13% in the median and were mostly too high, most of all in the magnets Fe and FeSn, at 1.7 and 2.6 times the measured."}, "notes": ["BoltzTraP2 interpolated the bands from 1513 irreducible k-points. The sums over the Fermi surface are at 300 K, without spin–orbit coupling. The plasma frequency is Drude's, unscreened. All electrons are taken to have one mean free path λ, which isn't calculated. Correlations that make electrons heavier are left out.", "These are the figures of the magnetic order that is given, and can change much with that order.", "Where Ce's 4f states lie at the Fermi level, their correlation can make the real velocity and plasma frequency far lower.", "The remaining notes are on the crystal's structure and ground state.", "r²SCAN leaves the 4f electron of trivalent Ce at the Fermi level, which can make an insulator a metal. A partly filled 4f shell has several states in r²SCAN, and a calculation can end in one that is up to 0.1 eV per atom above the lowest. r²SCAN can make the volume of a compound of divalent Eu 5% too small.", "r²SCAN+rVV10 can give a metal moments that are too large, or that the real one lacks, and can choose the wrong order."], "caution": "Some of these results are doubtful; see the notes after them.", "values": {"plasma_frequency_eV": 0.68, "rms_fermi_velocity_1e5_m_per_s": 0.55, "resistivity_times_mean_free_path_1e-16_ohm_m2": 68.5, "lowest_plasma_frequency_eV": 0.51, "highest_plasma_frequency_eV": 0.75, "resistivity_times_mean_free_path_along_best_axis_1e-16_ohm_m2": 56.6, "resistivity_times_mean_free_path_along_worst_axis_1e-16_ohm_m2": 118, "spin_polarisation_of_current_percent": 98}, "structure": {"cell": {"a": 4.14, "c": 20.258}, "sites": [["Ce", "3a", 0, 0, 0], ["Eu", "3b", 0, 0, 0.5], ["P", "6c", 0, 0, 0.2546]], "relaxed_in": "r²SCAN+rVV10", "starting_structure": "a calculated one from the Alexandria database"}, "ground_state": {"method": "r²SCAN+rVV10", "program": "dft", "energy_above_hull_meV_per_atom": 0, "magnetic_order": "ferromagnetic", "kind_of_order_is_decided_in_this_method": false}, "notes_on_the_results": {"notes": ["The plasma frequency is 0.75 eV in the ab plane and 0.51 along c, with a root mean square of 0.68.", "The resistivity times λ is 56.6 × 10⁻¹⁶ Ω m² in the ab plane and 118 along c, with a harmonic mean of 68.5.", "The mean plasma frequency is 0.68 eV for the majority spin and 0.06 eV for the minority spin, which add in squares. In these sums the two spins have 1.45 and 0.00 states per eV and atom. With one relaxation time, the current's spin polarisation is 98%, in favour of the majority spin.", "r²SCAN+rVV10 puts europium's filled 4f states too high, so the real crystal may be a semiconductor, with no Fermi surface.", "The remaining notes are on the crystal's structure and ground state.", "The magnetic order is undecided, since the lowest states are too close to rank with confidence.", "r²SCAN puts europium's filled 4f states too high, which often closes a gap, and then makes its magnetic order unreliable. In that functional the crystal's electrons nearly fill whole bands, so the real one may well be a semiconductor."]}, "run_times": {"this_property": ["r²SCAN+rVV10 single point with band energies, 8 runs (4 atoms, 2,048 k-points, spin-polarised): from 67 s (bands at 512 k-points) to 2.0 min (bands at 320 k-points) on 16 vCPUs (Intel Xeon), summing to 13 min.", "BoltzTraP2, band interpolation and Boltzmann transport, 4 runs (4 atoms, 13 bands): from 5 s (213 irreducible k-points) to 21 s (1,513 irreducible k-points) on 4 vCPUs (AMD EPYC), summing to 39 s.", "Together these used 3.4 vCPU-hours."]}}